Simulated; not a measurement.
{"reaction": "Cu(hfac)(N2) → Cu(hfac) + N2", "what": "Loss of N2 from (dinitrogen)(hexafluoroacetylacetonato)copper as a neutral molecule, in the gas", "ligands": {"hfac": "hexafluoroacetylacetonato", "N2": "dinitrogen"}, "about": "Each species is calculated as one uncharged molecule in vacuum, in its lowest form found, whatever its form in a real solid, liquid or vapour. Molecules are chosen to fill series, and some have never been made.", "series": ["Loss of L from Cu(hfac)L as a neutral molecule, in the gas", "Loss of N2 from Cu(N2)Z as a neutral molecule, in the gas"], "method": {"program": "The DFT code, in Gaussian basis sets, with all electrons and scalar relativity (X2C).", "structures": "Shapes, conformers and spins were searched with the learned potential OrbMol-v2. The lowest few of each spin were then relaxed in PBE0-D3(BJ), which also gave the harmonic vibrations. That used x2c-TZVPPall on C and H, and the energies' basis on other atoms.", "energies": "Single points on those structures, each with a search for lower electronic states, in x2c-TZVPPall (quadruple zeta from K on) with added diffuse functions, and with no counterpoise correction. Open shells are unrestricted, and so is a singlet where that lowers it. Each species has the spin that is lowest in ωB97M-V, which is the main method. ωB97M(2) is a double hybrid. Its second-order term can fail badly for a partly filled d shell, above all in the first row.", "CCSD(T)": "On restricted Hartree–Fock orbitals, in x2c-TZVPPall, plus MP2's change on going to x2c-QZVPPall with added diffuse functions. Hf to Hg instead have cc-pwCVTZ-PP and cc-pwCVQZ-PP, with core potentials. The valence is correlated, with any shells just under it, and the rest is frozen. It isn't extrapolated to a complete basis.", "thermal_terms": "An ideal gas at 1 bar, of rigid rotors with PBE0-D3(BJ)'s unscaled harmonic vibrations. The entropy of modes under about 100 cm⁻¹ is damped by Grimme's formula. Only one conformer counts, so entropies and free energies of floppy molecules are rough. All the methods share these terms, and the spin–orbit shift.", "charges_and_bond_orders": "Intrinsic charges and spin populations come from the DFT code's own form of intrinsic atomic orbitals, and bond orders are Wiberg–Mayer indices in similar orbitals.", "spin_orbit_coupling": "Only degenerate radicals' first-order lowering is counted, from their PBE0 orbitals, or for a free atom from the DFT code's built-in PBE atom."}, "check_against_measurements": "On 25 measured binding enthalpies of neutral ligands (mostly CO on transition metals, and amines and ethers on group 13), ωB97M-V is off by a mean of 13 kJ/mol (12%), and misses the marks that were set beforehand. Its changes between like molecules are 52% off, and 23 of the 27 clear ones have the right sign. The other methods' mean errors are PBE0-D3(BJ) 14% (a miss), r²SCAN-D4 17% (a miss), ωB97M(2) 27% (a miss), CCSD(T) 9.9% on 18. CCSD(T)'s leaves out 2 cases with a free Cu atom or opposed spins, withheld by a rule made after this check showed that such values can be far off.", "check_of_the_search": "Of 139 random reactions that were searched again, with 2.5 times the effort and other random starts, 0 of 263 species and 2 of 32 saddles came out over 4 kJ/mol lower. The largest fall in a barrier was 41 kJ/mol (13%). The reaction enthalpies moved by a mean of 0.1 kJ/mol (0.04%). That leaves out 1 whose repeat hadn't ended.", "products_less_reactants": {"enthalpy_at_298_K_kJ_per_mol": {"ωB97M-V": 67.5, "PBE0-D3(BJ)": 85.7, "r²SCAN-D4": 118.1, "ωB97M(2)": 93.3, "CCSD(T)": 80.0}, "agreement": "The 5 values agree on its sign. They span 51 kJ/mol, or 75% of ωB97M-V's.", "its_parts_kJ_per_mol": {"ωB97M-V electronic energy": 72.6, "spin–orbit shift": 0.0, "PBE0-D3(BJ) zero-point energy": -5.8, "heating to 298 K": 0.8}, "PBE0-D3(BJ)_entropy_at_298_K_J_per_mol_K": 136, "ωB97M-V_Gibbs_energy_at_1_bar_kJ_per_mol": {"298 K": 27, "500 K": -2, "700 K": -30}, "D3(BJ)_dispersion's_part_of_PBE0's_value_kJ_per_mol": 4.3}, "the_broken_bond_in_PBE0-D3(BJ)": {"ligand": "N2", "distances_Å": {"Cu–N": 1.807}, "bond_order": 0.44, "relaxed_force_constant_N_per_m": 188, "ligand's_intrinsic_charge_e": -0.03, "ligand's_Bader_charge_e": -0.09, "electronic_energy_to_part_the_unrelaxed_fragments_kJ_per_mol": 102, "their_relaxation_afterwards_kJ_per_mol": {"the rest": -11, "the ligand": 0}}, "ceilings_on_the_rate": {"method": "A rough ceiling, as no path was searched: the equilibrium constant, times the rate at which the two products would rejoin if every collision of hard spheres 5 Å across did so, and at most kT/h. A barrier to rejoining, a change of spin or the need to line up makes the real rate lower, perhaps by powers of ten. It's the forward rate alone, in the high-pressure limit, so a small molecule at a reactor's pressure can be far slower, and a surface far faster. The rates aren't checked against measurements, and an error of 10 kJ/mol changes one 8-fold at 300 °C. The methods share their entropies, whose error can be tenfold too, and isn't in the spread.", "200 °C": {"log10_of_the_rate_per_s": {"ωB97M-V": 9.7, "PBE0-D3(BJ)": 7.7, "r²SCAN-D4": 4.1, "ωB97M(2)": 6.8, "CCSD(T)": 8.3}, "spread_across_methods_in_powers_of_ten": 5.6, "in_ωB97M-V": {"set_by": "the products' parting", "ΔH_kJ_per_mol": 66, "log10_of_the_prefactor_of_exp(−ΔH/RT)_per_s": 16.9}}, "300 °C": {"log10_of_the_rate_per_s": {"ωB97M-V": 11.0, "PBE0-D3(BJ)": 9.3, "r²SCAN-D4": 6.3, "ωB97M(2)": 8.6, "CCSD(T)": 9.8}, "spread_across_methods_in_powers_of_ten": 4.6, "in_ωB97M-V": {"set_by": "the products' parting", "ΔH_kJ_per_mol": 65, "log10_of_the_prefactor_of_exp(−ΔH/RT)_per_s": 16.9}}, "400 °C": {"log10_of_the_rate_per_s": {"ωB97M-V": 11.9, "PBE0-D3(BJ)": 10.5, "r²SCAN-D4": 7.9, "ωB97M(2)": 9.9, "CCSD(T)": 10.9}, "spread_across_methods_in_powers_of_ten": 3.9, "in_ωB97M-V": {"set_by": "the products' parting", "ΔH_kJ_per_mol": 64, "log10_of_the_prefactor_of_exp(−ΔH/RT)_per_s": 16.8}}}, "species": [{"species": "Cu(hfac)(N2)", "name": "(dinitrogen)(hexafluoroacetylacetonato)copper", "formula": "C5HCuF6N2O2", "spin": "singlet", "starts_relaxed": {"by the learned potential": 40, "by DFT, until clearly higher": 3}, "in_PBE0-D3(BJ)": {"bonds_to_the_centre": [{"ligand": "hfac", "count": 1, "binds": "by 2 of its 2 possible donor atoms", "distances_Å": {"Cu–O": [1.942, 1.944]}, "sum_of_those_bonds'_orders": 0.43, "ligand's_intrinsic_charge_e": -0.78}, {"ligand": "N2", "count": 1, "distances_Å": {"Cu–N": 1.807}, "bond_order": 0.44, "relaxed_force_constant_N_per_m": 188, "ligand's_intrinsic_charge_e": -0.03}], "angles_degrees": {"N–Cu–O": [132], "O–Cu–O": [95]}, "centre's_charge_e": {"intrinsic": 0.81, "Bader": 0.84}, "dipole_moment_D": 2.92, "highest_filled_level_eV": -7.41, "orbital_gap_eV": 4.87, "zero_point_energy_kJ_per_mol": 197.1, "entropy_at_298_K_J_per_mol_K": 530, "strongest_harmonic_infrared_bands_[cm⁻¹,km/mol]": [[1196, 506], [1237, 480], [1281, 453], [1541, 315], [1700, 416]], "atoms_Å": "Cu 0.000 0.000 0.000; F 1.226 -3.437 2.825; C 0.436 -2.505 3.360; F 0.843 -2.294 4.613; F -0.804 -2.994 3.410; C 0.465 -1.230 2.498; O 0.076 -1.421 1.324; C 0.902 -0.044 3.085; C 0.963 1.159 2.385; C 1.460 2.412 3.127; F 1.779 2.171 4.399; F 2.541 2.903 2.520; F 0.516 3.354 3.114; O 0.661 1.384 1.192; H 1.203 -0.058 4.119; N -0.506 0.023 -1.735; N -0.809 0.034 -2.788"}}, {"species": "Cu(hfac)", "name": "(hexafluoroacetylacetonato)copper", "formula": "C5HCuF6O2", "spin": "singlet", "spins_tried": ["singlet", "triplet"], "starts_relaxed": {"by the learned potential": 30, "by DFT, until clearly higher": 4}, "in_PBE0-D3(BJ)": {"bonds_to_the_centre": [{"ligand": "hfac", "count": 1, "binds": "by 2 of its 2 possible donor atoms", "distances_Å": {"Cu–O": [1.897, 1.897]}, "sum_of_those_bonds'_orders": 0.55, "ligand's_intrinsic_charge_e": -0.76}], "angles_degrees": {"O–Cu–O": [110]}, "centre's_charge_e": {"intrinsic": 0.76, "Bader": 0.74}, "dipole_moment_D": 2.57, "highest_filled_level_eV": -7.0, "orbital_gap_eV": 4.3, "zero_point_energy_kJ_per_mol": 176.5, "entropy_at_298_K_J_per_mol_K": 475, "strongest_harmonic_infrared_bands_[cm⁻¹,km/mol]": [[1197, 508], [1225, 279], [1237, 415], [1288, 374], [1522, 434]], "atoms_Å": "Cu 0.000 0.000 0.000; F -2.976 2.127 3.443; C -1.777 1.558 3.316; F -1.729 0.519 4.149; F -0.861 2.445 3.707; C -1.475 1.092 1.879; O -0.338 0.563 1.779; C -2.459 1.305 0.907; C -2.400 0.966 -0.449; C -3.621 1.309 -1.325; F -4.114 0.197 -1.870; F -3.256 2.127 -2.312; F -4.604 1.901 -0.646; O -1.486 0.406 -1.107; H -3.364 1.785 1.241"}}, {"species": "N2", "name": "nitrogen", "formula": "N2", "smiles": "N#N", "spin": "singlet"}], "run_times": ["search over shapes, conformers and spins, with the learned potential OrbMol-v2, 3 runs (2 to 17 atoms): 12 to 132 s each on 4 vCPUs (AMD EPYC).", "PBE0-D3(BJ) relaxations and vibrations, in the DFT code, 2 runs (15 to 17 atoms): 491 to 1,181 s each on 8 vCPUs (AMD EPYC, Intel Xeon).", "single points in four functionals, with PBE0's charges and bond orders, in the DFT code, 2 runs (15 to 17 atoms): 271 to 517 s each on 8 vCPUs (AMD EPYC).", "PBE0-D3(BJ) relaxations and vibrations, in the DFT code (2 atoms): 4 s on 4 vCPUs (AMD EPYC).", "single points in four functionals, with PBE0's charges and bond orders, in the DFT code (2 atoms): 9 s on 4 vCPUs (AMD EPYC).", "CCSD(T) in a triple-zeta basis, and MP2 in a quadruple-zeta one, in the DFT code (17 atoms): 53 s on one H200.", "CCSD(T) in a triple-zeta basis, and MP2 in a quadruple-zeta one, in the DFT code (15 atoms): 38 s on one H100.", "CCSD(T) in a triple-zeta basis, and MP2 in a quadruple-zeta one, in the DFT code (2 atoms): 3 s on 4 vCPUs (AMD EPYC).", "PBE0-D3(BJ) single points of the two unrelaxed fragments, in the DFT code (15 atoms): 53 s on 8 vCPUs (AMD EPYC)."]}